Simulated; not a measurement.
{"material": "amorphous Si₆₂B₂₇Ca₁₁ oxynitride with 19% N", "nominal_atomic_percent": {"B": 10.37, "Ca": 4.23, "N": 11.7, "O": 49.88, "Si": 23.82}, "how_its_cells_were_made": "The learned potential PET-MAD-S 1.6 cooled 6 melts of about 99 atoms (starting temperature 4000 to 4300 K) at 110 to 120 K/ps, with its pressure corrected to DFT's, to 45% of their starting temperature, and then to 300 K in a few ps. VASP, in r²SCAN+rVV10 without spin, then relaxed each glass's atoms and volume at 0 K. Springs kept the hot anions from pairing. So fast a quench leaves more disorder than a real glass has, and the composition may really crystallise or unmix.", "caution": "Some of these results are doubtful; see the notes after them.", "cell": "Number 4 of 6. One cell's values scatter about the glass's.", "atoms_in_the_cell": {"B": 10, "Ca": 4, "N": 12, "O": 49, "Si": 24}, "structure": {"method": "A learned potential's quench, last relaxed in r²SCAN+rVV10 by our DFT code.", "cubic_cell_side_angstrom": 10.934, "positions_angstrom": {"B": [[4.06, 9.58, 3.31], [6.21, 10.23, 0.1], [0.57, 6.61, 10.51], [10.26, 4.22, 6.77], [3.82, 10.78, 0.14], [5.44, 3.56, 1.07], [10.11, 1.14, 10.0], [5.17, 6.93, 9.64], [1.69, 0.97, 6.04], [8.64, 10.84, 6.75]], "Ca": [[1.58, 2.16, 8.56], [7.23, 8.46, 2.82], [2.48, 3.23, 0.99], [5.62, 4.55, 3.7]], "N": [[5.14, 8.94, 3.73], [1.44, 7.65, 10.0], [9.87, 1.3, 4.17], [2.96, 10.12, 2.86], [2.76, 0.96, 6.93], [9.35, 9.98, 5.81], [5.16, 3.23, 10.59], [0.21, 9.65, 3.66], [5.15, 0.34, 0.15], [8.33, 1.29, 6.39], [9.79, 5.42, 7.36], [0.44, 1.39, 10.5]], "O": [[1.44, 6.46, 7.63], [2.76, 3.81, 9.56], [8.24, 6.89, 0.99], [10.59, 7.66, 5.41], [8.46, 10.57, 3.16], [2.1, 5.04, 2.06], [8.72, 8.55, 9.99], [1.7, 0.74, 4.7], [4.81, 9.96, 7.24], [4.52, 3.48, 2.02], [9.31, 0.08, 10.38], [7.11, 1.86, 4.03], [6.71, 9.57, 1.1], [7.01, 5.73, 6.99], [10.91, 6.7, 0.81], [2.72, 7.56, 1.43], [6.18, 7.34, 10.48], [6.47, 3.46, 5.87], [7.14, 1.67, 9.89], [0.07, 8.71, 7.79], [8.59, 3.73, 10.66], [1.06, 9.71, 0.67], [9.75, 3.47, 5.79], [2.8, 0.78, 0.25], [4.8, 1.39, 8.57], [0.59, 3.94, 7.41], [8.16, 6.21, 9.29], [6.32, 6.61, 4.17], [6.72, 4.04, 1.56], [0.33, 1.35, 6.54], [8.53, 10.34, 7.99], [5.0, 4.23, 8.0], [5.51, 1.1, 6.06], [3.52, 9.46, 10.78], [6.72, 10.11, 9.73], [4.45, 5.82, 9.99], [1.41, 7.12, 3.6], [9.27, 4.8, 2.03], [8.56, 2.2, 1.89], [7.6, 3.58, 8.2], [2.69, 8.71, 7.72], [0.24, 5.5, 9.77], [3.87, 6.38, 3.59], [4.4, 7.58, 5.96], [4.95, 7.61, 8.49], [1.06, 0.91, 2.19], [9.74, 7.31, 3.02], [9.59, 2.03, 9.01], [8.59, 7.78, 7.13]], "Si": [[2.21, 8.6, 0.32], [1.22, 0.4, 0.64], [5.51, 1.62, 10.01], [8.3, 3.7, 1.3], [8.43, 1.32, 3.22], [9.9, 1.85, 5.76], [2.52, 6.45, 2.62], [9.91, 8.54, 6.58], [0.09, 7.94, 3.88], [7.78, 7.32, 10.41], [1.56, 10.78, 3.37], [4.25, 8.46, 7.31], [8.31, 10.05, 9.55], [1.43, 7.95, 8.3], [4.38, 0.6, 7.17], [0.38, 5.39, 8.17], [9.61, 6.37, 1.69], [4.28, 4.28, 9.5], [9.79, 10.51, 4.22], [8.21, 2.76, 9.43], [4.94, 7.42, 4.41], [8.37, 6.28, 7.68], [6.45, 4.26, 7.31], [6.86, 1.85, 5.66]]}}, "density": {"method": "The volume that VASP's r²SCAN+rVV10 gave after the learned potential's quench.", "known_error": "It was 4% from the measured density (root mean square) in 45 oxide glasses and dense films.", "g_per_cm3": 2.41}, "thermal_conductivity": {"method": "Calculated by the harmonic theory of Allen and Feldman, in r²SCAN+rVV10 without spin, by our plane-wave PAW DFT code. That relaxed the cell's atoms again at its volume, to 0.003 eV/Å, and found its force constants by perturbation theory, at 500 eV and Γ. They were interpolated to 4×4×4 wavevectors, with the long-ranged forces of the Born charges. A mode's diffusivity sums its couplings to the others by the heat flux, and we gave that sum's delta function a Gaussian's standard deviation of 1.6 meV, which is four spacings of the lower half of the modes. The modes have Bose–Einstein statistics, and the structure is frozen at every temperature. Anharmonicity, the long free paths of sound waves, any electrons' heat and a film's interfaces are left out.", "known_error": "It usually reads low, and it failed its check on films. For about 55 bulk oxide glasses at room temperature, it gave a median 0.8 of the measured value, and 0.65 to 1.1 for eight in ten. About a quarter of those were measured as diffusivities, which we multiplied by our own heat capacities. For 19 oxide and nitride films the median was 0.8 too, but that range was 0.5 to 1.6, and it predicted the changes between one laboratory's films no better than assuming none. In–Zn and In–Ga–Zn oxides read 0.45 to 0.75, and no oxide of Hf or Zr could be checked. Other temperatures are nearly unchecked, and the cold values can be much lower still, as Si₃N₄'s was at 100 K.", "at_300_k_w_per_m_k": 0.84, "along_x_y_and_z_at_300_k_w_per_m_k": [0.793, 0.875, 0.851], "by_temperature_w_per_m_k": {"100 K": 0.408, "150 K": 0.574, "200 K": 0.691, "250 K": 0.776, "300 K": 0.84, "400 K": 0.928, "500 K": 0.983, "600 K": 1.02}}, "dielectric_response": {"method": "Perturbation theory in r²SCAN+rVV10 by our DFT code, on a shifted 2×2×2 mesh, with the ions' part from the harmonic modes at Γ. One soft mode can dominate that part in a cell.", "known_error": "These weren't themselves checked against measurements. In 356 oxide cells both constants were a median 2% above those of a method in VASP, whose static constant erred by about 25% against measured oxides. That one was 1.6 to 1.8 times too high for five of nine films with much La or Zr, and only 0.4 to 0.6 of the four highest measured constants, those of Nb₂O₅, SrTa₂O₆, LaLuO₃ and a bismuth borate.", "electronic_dielectric_constant": 2.54, "static_dielectric_constant": 5.35, "mean_born_charges_e": {"B": 2.05, "Ca": 2.36, "N": -1.98, "O": -1.71, "Si": 3.23}}, "notes_on_the_results": {"caution": ["In this cell, as last relaxed in r²SCAN+rVV10 by our DFT code, boron has only two neighbours within 2 Å at 1 of 10 sites. The learned potential's fast quench often leaves such atoms, which a real glass needn't have. In r²SCAN+rVV10, cells with them typically have a harmonic mode at 1,800 to 2,100 cm⁻¹, which cells without them lack."]}, "run_times": ["r²SCAN+rVV10 relaxation, perturbation theory with a field and Allen–Feldman sums in our DFT code (99 atoms): 387 s on 16 vCPUs (AMD EPYC)."]}